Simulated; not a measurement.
{"formula": "Cs2NpO2S2", "space_group": "C2/m", "property": "magnetic ground state among collinear orders", "method": {"name": "r²SCAN+rVV10", "program": "dft", "known_error": "On compounds of Ce, Yb and the actinides in our tests, it told rightly whether a magnet has a net moment or is an antiferromagnet in 29 of 41, and gave moments to 30 of 43 that have no magnetic order."}, "notes": ["The moments are spins alone, and a site's is that within a sphere whose radius is about 0.4 of its atom's shortest bond.", "The values with spin–orbit coupling rest on a further run, with no atom moved and the spins started along c. All the others leave it out. A small change in an actinide's spin doesn't show that the coupling matters little.", "A partly filled 5f shell has several states in r²SCAN, and a calculation can end in one that is up to 0.1 eV per atom above the lowest, with another gap and another ranking of the magnetic orders.", "The moments on neptunium are the spins alone, without the orbital moment, which opposes the spin and is usually as large or larger. The real moments on neptunium, and their order, may be quite different, or they may vanish.", "r²SCAN puts the filled 5f levels of neptunium too high and the empty ones too low, so the real gap may be much wider than r²SCAN's.", "With spin–orbit coupling a gap in r²SCAN+rVV10 is usually too narrow, so it needn't be nearer the real one than the gap without."], "caution": "Some of these results are doubtful; see the notes after them.", "structure": {"cell": {"a": 13.367, "b": 4.102, "c": 7.796, "beta": 118.85}, "sites": [["Cs", "4i", 0.1753, 0, 0.6882], ["Np", "2a", 0, 0, 0], ["O", "4i", 0.1487, 0, 0.0609], ["S", "4i", 0.4599, 0, 0.7472]], "relaxed_in": "r²SCAN+rVV10", "starting_structure": "a calculated one from the Alexandria database"}, "values": {"magnetic_order": "antiferromagnetic", "kind_of_order_is_decided_in_this_method": true, "net_moment_μB_per_formula_unit": 0.0, "site_moments_μB": {"Np": [0.93, -0.93], "O": [0.04, -0.04]}, "with_spin_orbit": {"sizes_of_spin_moments_μB": {"Np": 0.84}}, "without_it_on_the_same_k_points": {"sizes_of_spin_moments_μB": {"Np": 0.93}}, "list_of_orders": [{"order": "the ground state's order (spins opposed in all of the Np–Np pairs at 4.10 Å, half at 6.99 Å and half at 7.71 Å)", "energy_meV_per_magnetic_atom": -5.5}, {"order": "spins opposed in none of the Np–Np pairs at 4.10 Å, none at 6.99 Å and all at 7.71 Å", "energy_meV_per_magnetic_atom": -0.1}, {"order": "spins opposed in none of the Np–Np pairs at 4.10 Å, all at 6.99 Å and all at 7.71 Å", "energy_meV_per_magnetic_atom": -0.1}, {"order": "spins opposed in none of the Np–Np pairs at 4.10 Å, all at 6.99 Å and none at 7.71 Å", "energy_meV_per_magnetic_atom": -0.1}, {"order": "parallel spins", "energy_meV_per_magnetic_atom": 0}]}, "ground_state": {"method": "r²SCAN+rVV10", "program": "dft", "energy_above_hull_meV_per_atom": 47}, "notes_on_the_results": {"notes": ["By their coarse meshes of k-points, the list's energies can be several meV off.", "Spins are opposed in all of the Np–Np pairs at 4.10 Å. The spins form alternating (1 1 −1) layers, 3.6 Å apart.", "This is the lowest state found from six collinear starts. The list's distances and energies, per Np, are from rougher runs with fewer k-points, on the structure relaxed from parallel spins. With the full k-points, and relaxed only where that promised a gain, this state lies 5.5 meV per Np below parallel spins. Relaxing this order promised next to no gain, so its structure is the one to which the parallel start relaxed. The list leaves out the state without moments, which lies at +644."]}}